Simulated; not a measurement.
{"formula": "CsMn4As3", "space_group": "P4/mmm", "property": "magnetic ground state among collinear orders", "method": {"name": "r²SCAN", "program": "dft", "known_error": "On insulators without a U in our tests, it told rightly whether a magnet has a net moment or is an antiferromagnet in 124 of 135, missed measured ordered moments by 0.4 μB on average, and gave an order to 9 of 22 that really have none. Its competing phases and elements may have used any of our builds. Put on one zero, their energies agreed within 0.13 meV per atom in nine of ten, but about one magnetic run in fifty ended in another state."}, "notes": ["The moments are spins alone, and a site's is that within a sphere whose radius is about 0.4 of its atom's shortest bond."], "caution": "Some of these results are doubtful; see the notes after them.", "values": {"magnetic_order": "antiferromagnetic", "kind_of_order_is_decided_in_this_method": true, "net_moment_μB_per_formula_unit": 0.0, "site_moments_μB": {"Mn": [3.99, -3.99]}, "list_of_orders": [{"order": "the ground state's order (spins opposed in all of the Mn–Mn pairs at 3.05 Å, all at 3.17 Å and all at 7.42 Å)", "energy_meV_per_magnetic_atom": -372}, {"order": "spins opposed in all of the Mn–Mn pairs at 3.05 Å, all at 3.17 Å and none at 7.42 Å", "energy_meV_per_magnetic_atom": -371}, {"order": "spins opposed in all of the Mn–Mn pairs at 3.05 Å, none at 3.17 Å and all at 7.42 Å", "energy_meV_per_magnetic_atom": -367}, {"order": "spins opposed in all of the Mn–Mn pairs at 3.05 Å, none at 3.17 Å and none at 7.42 Å", "energy_meV_per_magnetic_atom": -366}, {"order": "parallel spins", "energy_meV_per_magnetic_atom": 0}]}, "structure": {"cell": {"a": 4.233, "c": 10.618}, "sites": [["Cs", "1a", 0, 0, 0], ["Mn", "4i", 0, 0.5, 0.3534], ["As", "1b", 0, 0, 0.5], ["As", "2h", 0.5, 0.5, 0.2247]], "relaxed_in": "r²SCAN", "starting_structure": "a calculated one from the Open Quantum Materials Database"}, "ground_state": {"method": "r²SCAN", "program": "dft", "energy_above_hull_meV_per_atom": 0}, "notes_on_the_results": {"notes": ["By their coarse meshes of k-points, the list's energies can be several meV off.", "Spins are opposed in all of the Mn–Mn pairs at 2.99 Å and in all at 3.11 Å. The spins form alternating (102) layers, 1.7 Å apart.", "This is the lowest state found from 18 collinear starts. The list's distances and energies, per Mn, are from rougher runs with fewer k-points, on the structure relaxed from parallel spins. With the two compared states relaxed and with the full k-points, this state lies 387 meV per Mn below parallel spins. The list leaves out further states, from −302 up. In the list, the state at 0 is a metal.", "Without a U, the gap in r²SCAN of a compound with moments on an open d shell can be several times too narrow."]}}